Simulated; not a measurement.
{"formula": "VRu2Be", "space_group": "P4/mmm", "property": "Bader charges", "method": {"name": "r²SCAN, with Bader's analysis of the density", "program": "our DFT code", "known_error": "In our tests on over 100 crystals, our DFT code's and VASP's mean charges of an element differed by 0.01 e in the median, and by about 0.3 e at most, in perchlorates, where our DFT code's match a calculation with all the electrons."}, "notes": ["A Bader charge is not an oxidation state: in a salt it's usually smaller, and in an alloy it also counts how the atoms share the space.", "Our own script averages the atoms' charges, and gives any maximum of the density on a bond between two like atoms of a non-metal or metalloid to those atoms.", "Electrons between the atoms, as in an electride, count as an atom's unless the density has a maximum there."], "structure": {"cell": {"a": 2.923, "c": 5.639}, "sites": [["V", "1a", 0, 0, 0], ["Ru", "2h", 0.5, 0.5, 0.2621], ["Be", "1b", 0, 0, 0.5]], "relaxed_in": "r²SCAN", "starting_structure": "a calculated one from the Open Quantum Materials Database"}, "values": {"mean_charges_e": {"V": 1.18, "Ru": -1.33, "Be": 1.47}, "mean_basin_volumes_Å3": {"V": 8.7, "Ru": 18.5, "Be": 2.5}}, "ground_state": {"method": "r²SCAN", "program": "our DFT code", "energy_above_hull_meV_per_atom": 0, "magnetic_order": "none"}, "run_times": {"this_property": ["Our DFT code, r²SCAN single point with Bader charges (4 atoms, 4,096 k-points): 14 s on 4 vCPUs (Intel Xeon)."]}}